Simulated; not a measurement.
{"property": "adsorption energy", "adsorbate": "RuCp2", "adsorbate_name": "bis(cyclopentadienyl)ruthenium", "adsorbate_formula": "C10H10Ru", "surface": "bare rutile TiO₂(110)", "series": ["Adsorption of compounds of Ru on bare rutile TiO₂(110), changing the ligands", "Adsorption of the compounds MCp2 on bare rutile TiO₂(110), changing the central atom M", "Adsorption of RuCp2 on the bare (110) faces of rutile oxides, changing the metal", "Adsorption of RuCp2 on bare TiO₂ and SrTiO₃, changing the form and face", "Adsorption of RuCp2 on rutile TiO₂(110), changing how the surface is ended"], "definition": "The energy of the slab with one adsorbate, less those of the relaxed clean slab and the free adsorbate, so that a negative one means binding. It has no zero-point, thermal or spin–orbit term.", "method": "Plane-wave PAW DFT, with a dipole correction and Gaussian smearing of 0.01 eV, extrapolated to none. r²SCAN+rVV10 relaxed the slabs at a cutoff of 570 eV with a shifted 2×2 mesh. rev-vdW-DF2, RPBE-D3, HSE06-D3 and ωB97M-V are self-consistent single points on those structures, at 510 eV (570 for ωB97M-V). D3 is the dftd3 library's, with zero damping for RPBE and Becke–Johnson damping for HSE06. The free adsorbate is in a box, at Γ, relaxed from a conformer that the learned potential OrbMol chose. The DFT code's cutoffs are the middle of a smooth edge, and its single points have its search for lower electronic states. The slab's runs have no spin, and that with the adsorbate was tested for a magnetic state.", "slab": "The slab was cut from the bulk crystal, with 3 trilayers, of which the lowest is held. Its back has split water, which stands in for the crystal below. Its cell has 78 O, 12 H and 36 Ti, and one adsorbate on one side, which is 0.87 per nm².", "search": "The learned potential PET-MAD with D3 and another learned potential proposed poses from 240 starts and 48 further moves. DFT took a few steps in 14 trials, and went on to relax 4. The search was for the whole molecule, and didn't look for its reactions, whose products may lie much lower. A further search with PET-MAD, from 80 more starts, let the molecule's ligands slip on its metal, and DFT's trials include its best whole poses. Starts were put in contact, so a barrier may lie between the gas and a structure here.", "known_errors": "Against 25 measured energies of small molecules on bare MgO, TiO₂ and ZnO, r²SCAN+rVV10 passed our check. It missed them by 0.12 eV on average (20% of their mean), always binding too strongly, and changes between like cases by 0.08 eV (23%). The other methods' errors in the energies were 9% in rev-vdW-DF2, 17% in RPBE-D3, 24% in HSE06-D3 and 19% in ωB97M-V. None of those adsorbates had Ru, so this case counts as unchecked. In 76 adsorptions of molecules on silicon and, less often, its oxide and nitride, mostly weak ones, the mean differences from our values corrected to CCSD(T) were 8% (0.05 eV) for r²SCAN+rVV10, 10% for rev-vdW-DF2, 12% for ωB97M-V, 15% for RPBE-D3 and 17% for HSE06-D3. In 70 random cases, two searches that were at least as thorough as this one differed by over 0.05 eV in five (by up to 1.2 eV, or about 50%), and in a sixth only one of them found a minimum with the molecule whole. So a lower structure is missed in a few per cent or more. In 25 cases, 1.3 to 2 times the area moved the energy by 0.02 eV on average (1%), and 0.19 at most. In 27 cases on nine crystalline faces, a slab half as thick again moved it by 0.01 eV on average (1%) and 0.08 at most, but on rutile TiO₂(110) the thickness moved it by up to 0.3 eV (12%).", "notes": ["Binding on this face swings with the number of layers. On the bare slab, split water is bound about 0.1 eV (8%) more strongly than the mean for six and seven layers, and NH₃ within 2% of it. The slab's highest filled level lies in its lower half, about 0.3 eV inside the upper half's gap."], "adsorption_energy_eV": {"r²SCAN+rVV10": -0.88, "rev-vdW-DF2": -0.7, "RPBE-D3": -0.79, "HSE06-D3": -1.01, "ωB97M-V": -0.94}, "agreement": "The 5 functionals agree on the sign. They span 0.31 eV, or 35% of r²SCAN+rVV10's value.", "log10_of_the_desorption_rate_per_s": {"about": "Only an estimate, which takes the binding energy for the barrier. Its prefactor of 1e16 per second is assumed, and could be off by two or three powers of ten. Each 0.1 eV of error in the energy is about another, and r²SCAN+rVV10 mostly binds too strongly, so the true rate is probably higher, and may lie outside the range. A reaction may come first.", "150 °C": {"r²SCAN+rVV10": 6, "range_over_the_functionals": [4, 8]}, "300 °C": {"r²SCAN+rVV10": 8, "range_over_the_functionals": [7, 10]}}, "in_r²SCAN+rVV10": {"geometry": {"about": "A bond here is a distance within 0.4 Å of the sum of two covalent radii, or 0.3 Å with H, and a partial one within about 0.7 Å.", "binding": "Its C is near enough to the surface's Ti for a long or partial bond.", "bonds_to_the_surface": {"adsorbate C (which had bonds to 2 C, 1 H and 1 Ru) to surface Ti (which had bonds to 5 O)": {"ang": [3.05], "bond_index_ICOBI": [0.04]}}, "height_of_its_lowest_C_over_the_outermost_O_ang": 1.53, "its_most_changed_bonds_free_and_adsorbed_ang": {"C–C": [[1.429, 1.441], [1.429, 1.435], [1.429, 1.434], [1.429, 1.426]]}, "largest_move_in_the_slab_but_for_H_ang": {"O": 0.13}, "shortest_distance_to_its_periodic_images_ang": 6.68}, "parts_of_the_energy_eV": {"straining_the_slab": 0.09, "straining_the_adsorbate": 0.02, "joining_the_two_in_those_shapes": -0.99}, "rVV10's_term_within_the_whole_eV": -0.5, "bader_charges_e": {"net_on_the_adsorbate's_atoms": 0.08, "at_its_closest_bonds_before_and_after": {"adsorbate C (which had bonds to 2 C, 1 H and 1 Ru)": [-0.11, -0.19], "surface Ti (which had bonds to 5 O)": [2.33, 2.33]}}, "dipole_of_the_free_adsorbate_debye": 0.0, "shift_of_the_vacuum_level_on_adsorption_eV": -0.63, "structure": {"about": "In Å, from the slab's nearest atom, with z along the outward normal.", "cell_ang": [[10.972, 0.0, 0.0], [3.312, 10.46, 0.0], [0.0, 0.0, 31.0]], "adsorbate": ["Ru -0.71 3.43 3.54", "C -1.71 4.79 2.16", "C -2.16 3.46 1.91", "C -1.03 2.66 1.53", "C 0.13 3.52 1.54", "C -0.30 4.83 1.93", "H -2.33 5.63 2.43", "H -3.19 3.12 1.99", "H -1.02 1.60 1.32", "H 1.14 3.20 1.34", "H 0.32 5.71 2.01", "C -1.55 2.57 5.35", "C -1.14 3.91 5.62", "C 0.27 4.00 5.39", "C 0.73 2.70 5.00", "C -0.39 1.82 4.98", "H -2.55 2.18 5.43", "H -1.78 4.72 5.93", "H 0.87 4.88 5.51", "H 1.75 2.44 4.76", "H -0.37 0.77 4.71"], "nearest_atoms_of_the_slab": ["O 0.00 0.00 0.00", "O 2.37 1.74 0.00", "O -3.85 5.24 0.00", "O 0.01 2.47 -1.23", "O -1.47 6.98 0.00", "O -2.39 0.74 -1.10", "O 2.38 4.24 -1.10", "Ti -1.91 2.61 -1.39", "Ti 0.46 4.34 -1.39", "O -3.84 2.71 -1.09", "O 0.94 6.21 -1.09", "O -1.45 4.46 -1.13", "Ti 1.20 0.85 -1.08", "Ti -1.19 -0.89 -1.06", "Ti 3.57 2.60 -1.06", "Ti -2.64 6.10 -1.07", "O -6.21 3.48 0.02", "O 0.93 8.71 0.02", "Ti -5.03 4.35 -1.06", "Ti -0.26 7.84 -1.06"]}}, "orbital_levels_from_the_vacuum_eV": {"about": "A thin slab's edges differ from a thick crystal's, and may be those of either face. An empty level within 1.2 eV of the vacuum is left out.", "r²SCAN+rVV10": {"clean_slab_over_the_whole_zone": {"highest_filled": -7.53, "lowest_empty": -5.3}, "free_adsorbate": {"highest_filled": -4.82}, "clean_slab_on_the_mesh": {"highest_filled": -7.59, "lowest_empty": -5.22}, "with_the_adsorbate_on_the_mesh": {"highest_filled": -5.07, "lowest_empty": -4.57, "shares_of_those_on_the_adsorbate": [1.0, 0.0]}}, "HSE06": {"clean_slab_over_the_whole_zone": {"highest_filled": -8.26, "lowest_empty": -4.88}, "free_adsorbate": {"highest_filled": -5.63}, "clean_slab_on_the_mesh": {"highest_filled": -8.33, "lowest_empty": -4.82}, "with_the_adsorbate_on_the_mesh": {"highest_filled": -5.86, "lowest_empty": -4.25, "shares_of_those_on_the_adsorbate": [1.0, 0.0]}}}, "runs_below": "They are those on the slab with its adsorbate, and any that ran out of memory. The references' had like inputs, and are left out with their warnings. The first steps were stopped after six on purpose, which the DFT code can call a failure.", "run_times": ["relaxations with a learned potential, and not DFT (147 atoms): 41 s on one shared H100.", "search for poses with the learned potential PET-MAD-S 1.6.0 and D3, 2 runs (147 atoms): 1,691 to 2,064 s each on 16 vCPUs (AMD EPYC).", "r²SCAN+rVV10 first steps from several poses in the DFT code, 4 runs (147 atoms): 664 to 1,548 s each on 8 vCPUs (AMD EPYC).", "r²SCAN+rVV10 relaxation, 4 runs (147 atoms): 129 to 1,105 s each on 8 vCPUs (AMD EPYC).", "r²SCAN+rVV10 single point (147 atoms): 999 s on 16 vCPUs (AMD EPYC).", "rev-vdW-DF2 and RPBE single points (147 atoms): 176 s on 8 vCPUs (AMD EPYC).", "HSE06 single point (147 atoms): 35 s on one H200.", "ωB97M-V single point (147 atoms): 81 s on one H200."]}